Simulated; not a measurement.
{"material": "ScPt on Ga₂AsP(001)", "family": "metallic compounds on III–V and II–VI semiconductors", "design": {"semiconductor": "Ga2AsP", "face": "(001)", "contact": "ScPt"}, "name": "ScPt on Ga₂AsP(001)", "semiconductor": "Ga2AsP", "semiconductor_face": "(001)", "contact": "ScPt", "contact_structure": "relaxed from COD 1523662", "contact_space_group": "Pm-3m", "spin": "none, so any magnetic order is left out", "terminating_element": null, "segregated_element": null, "method": "Periodic cells of alternating semiconductor and contact, each with two interfaces and its own orientation of the contact, which takes the strain. The learned potential PET-MAD chose each cell's endings and arrangement. Our DFT code then relaxed all but the semiconductor's middle in r²SCAN (PAW, 480 eV). A barrier joins r²SCAN's Fermi level to the bulk's HSE06 band edges through the electrostatic potential in that middle, with spin–orbit coupling in the valence edge. It and the interface energy are means of the cell's two interfaces. The interface energy is against the bulk semiconductor and the strained contact, whose strain energy is the learned potential's, at the chemical potentials given, which are in the middle of any range that is left free, and against the pure element for any added atoms. That with no reservoir has each cell at the potentials that favour it least, of those that the two crystals allow with the difference between the two mixed elements held as given. A relaxation has settled once its forces are under 0.12 eV/Å and the next step promises under 0.03 eV, or once they are under 0.35 eV/Å and two steps have gained under 0.03 eV.", "check_against_measurements": {"summary": "This method failed its comparison with measurements on such contacts. Against 47 published barriers of cleanly laid contacts on III–V crystals, nearly all pure metals and two on an antimony-covered face, it was 0.30 eV off (root mean square), and 0.19 eV too low on average. The difference between two contacts on one crystal was 0.22 eV off, which is worse than the 0.17 eV of predicting none, though the difference between two semiconductors under one metal did beat that. These compounds, the ordered alloys and interface energies are unchecked. So these values are this method's, and aren't known to be a real contact's.", "properties": {}}, "notes": ["arsenic's chemical potential is against its layers as r²SCAN relaxed them, which lie much further apart than in grey arsenic", "every interface is clean and at 0 K; the search lets the outer 3 to 4 Å of each crystal mix, which for a reactive metal can take up most or all of the contact, as that may be only 11 Å thick", "the search is short and can miss the lowest arrangement, and the barriers have no image lowering or band bending", "the k-mesh is shifted to leave out the zone's centre, so states at a band's very edge aren't sampled; a negative barrier means that the Fermi level lies in the band, and its size is rough", "VASP supplied the band edges' small steps from the k-mesh to the true extrema, and the spin–orbit shift", "the two mixed elements' chemical potentials differ as the energies of formation of GaAs and GaP do, or as nearly as the contact allows", "Ga₂AsP is an ordered crystal, which stands for the alloy with equal parts"], "caution": "Some of these results are doubtful; see the notes after them.", "electron_barrier_eV": 0.79, "hole_barrier_eV": 1.02, "hse06_band_gap_eV": 1.81, "interface_energy_J_per_m2": 0.4, "interface_energy_with_no_reservoir_J_per_m2": 1.14, "values_are": "means over the cells", "cells_without_a_result": 0, "barrier_standard_error_eV": 0.09, "barrier_standard_error_is": "from these cells' scatter", "chemical_potentials_against_the_elements_eV": {"Ga": -0.44, "As": -0.44, "P": -0.59, "Sc": -1.32, "Pt": -1.32}, "cells": [{"contact_face": "(111)", "contact_strains_percent": [1.5, -2.3], "area_angstrom2": 92.7, "formula": "As30Ga55P30Pt30Sc37", "electron_barrier_eV": 0.63, "hole_barrier_eV": 1.18, "interface_energy_J_per_m2": 0.3, "rough_electron_barriers_at_the_semiconductors_upper_and_lower_faces_from_the_field_in_its_middle_eV": [0.71, 0.55], "k_mesh": [4, 2, 1], "largest_force_eV_per_angstrom": 0.081, "relaxation_settled": true, "thickest_mixed_layer_angstrom": 1.7, "contact_atoms": 67, "contact_atoms_over_3.6_angstrom_from_the_semiconductors": 37, "structure_from_the_learned_potential": {"lattice_angstrom": [[0.0, 7.861, 0.0], [-11.791, -3.931, 0.0], [5.927, 5.41, 39.628]], "species": ["Pt", "Pt", "Pt", "Pt", "Pt", "Sc", "Sc", "Sc", "Sc", "Sc", "Pt", "Pt", "Pt", "Pt", "Pt", "P", "Sc", "Sc", "Sc", "Sc", "Sc", "Sc", "P", "P", "Ga", "P", "P", "P", "Ga", "Ga", "Ga", "Ga", "Ga", "Ga", "As", "As", "As", "As", "As", "As", "Ga", "Ga", "Ga", "Ga", "Ga", "Ga", "P", "P", "P", "P", "P", "P", "Ga", "Ga", "Ga", "Ga", "Ga", "Ga", "As", "As", "As", "As", "As", "As", "Ga", "Ga", "Ga", "Ga", "Ga", "Ga", "P", "P", "P", "P", "P", "P", "Ga", "Ga", "Ga", "Ga", "Ga", "Ga", "As", "As", "As", "As", "As", "As", "Ga", "Ga", "Ga", "Ga", "Ga", "Ga", "P", "P", "P", "P", "P", "P", "Ga", "Ga", "Ga", "Ga", "Ga", "Ga", "As", "As", "As", "As", "As", "As", "Ga", "Ga", "Ga", "Ga", "Ga", "Ga", "P", "P", "P", "P", "P", "P", "Ga", "Ga", "Ga", "Ga", "Ga", "Ga", "As", "As", "As", "As", "Sc", "Sc", "As", "Sc", "Sc", "Sc", "Sc", "As", "Pt", "Pt", "Pt", "Pt", "Pt", "Sc", "Sc", "Sc", "Sc", "Sc", "Pt", "Pt", "Pt", "Pt", "Pt", "Sc", "Sc", "Sc", "Sc", "Sc", "Pt", "Pt", "Pt", "Pt", "Pt", "Sc", "Sc", "Sc", "Sc", "Sc", "Pt", "Pt", "Pt", "Pt", "Pt", "Sc", "Sc", "Sc", "Sc", "Sc"], "cartesian_positions_angstrom": [[-9.834, -1.646, -17.282], [-2.626, 1.957, -16.952], [-5.251, 5.892, -16.965], [-0.489, 5.91, -16.801], [-7.385, 1.984, -16.811], [-4.989, 3.22, -16.133], [-2.881, -0.712, -16.125], [-0.282, 3.254, -15.982], [-7.587, -0.673, -15.989], [-9.832, 3.918, -15.358], [-2.668, 4.5, -15.22], [-5.205, 0.574, -15.231], [-0.79, 0.572, -15.175], [-7.084, 4.505, -15.184], [-9.827, 1.244, -15.218], [-9.829, -1.241, -14.609], [-3.031, 1.863, -14.043], [-4.844, 5.79, -14.054], [-0.456, 5.918, -13.942], [-7.405, 1.988, -13.949], [-11.651, -2.075, -12.957], [-8.004, -2.072, -12.961], [-5.869, -0.022, -12.794], [-1.992, 3.911, -12.789], [-9.827, 0.418, -12.798], [-6.011, 3.849, -12.639], [-1.854, -0.082, -12.642], [-9.83, 3.848, -12.484], [-3.914, -0.052, -11.294], [-3.948, 3.88, -11.291], [-7.822, 0.167, -11.283], [-0.038, 4.091, -11.278], [-7.87, 3.813, -11.027], [-11.789, 3.81, -11.026], [-3.932, 5.855, -9.824], [-3.929, 1.923, -9.824], [-0.01, 2.035, -9.818], [-7.848, -1.892, -9.819], [-7.819, 1.905, -9.616], [-0.042, 5.833, -9.616], [-9.824, -1.937, -8.358], [-1.987, 1.971, -8.347], [-5.874, 5.903, -8.348], [-2.055, 5.888, -8.26], [-5.806, 1.957, -8.26], [-9.827, 1.948, -8.229], [-9.826, -0.026, -6.95], [-9.826, 3.959, -6.989], [-5.883, -0.021, -6.968], [-5.889, 3.946, -6.981], [-1.972, 0.014, -6.981], [-1.978, 3.91, -6.968], [-7.861, 0.0, -5.61], [-7.861, 3.931, -5.61], [-3.93, 0.0, -5.61], [-3.93, 3.931, -5.61], [0.0, 0.0, -5.61], [0.0, 3.931, -5.61], [-7.861, 1.965, -4.171], [-7.861, -1.965, -4.171], [-3.93, 1.965, -4.171], [-3.93, 5.896, -4.171], [-11.791, -1.965, -4.171], [-11.791, 1.965, -4.171], [-9.826, 1.965, -2.731], [-9.826, -1.965, -2.731], [-5.896, 1.965, -2.731], [-5.896, 5.896, -2.731], [-1.965, 1.965, -2.731], [-1.965, 5.896, -2.731], [-9.826, 0.0, -1.39], [-9.826, 3.931, -1.39], [-5.896, 0.0, -1.39], [-5.896, 3.931, -1.39], [-1.965, 0.0, -1.39], [-1.965, 3.931, -1.39], [-7.861, 0.0, -0.048], [-7.861, 3.931, -0.048], [-3.93, 0.0, -0.048], [-3.93, 3.931, -0.048], [0.0, 0.0, -0.048], [0.0, 3.931, -0.048], [-7.861, 1.965, 1.39], [-7.861, -1.965, 1.39], [-3.93, 1.965, 1.39], [-3.93, 5.896, 1.39], [-11.791, -1.965, 1.39], [-11.791, 1.965, 1.39], [-9.826, 1.965, 2.83], [-9.826, -1.965, 2.83], [-5.896, 1.965, 2.83], [-5.896, 5.896, 2.83], [-1.965, 1.965, 2.83], [-1.965, 5.896, 2.83], [-9.826, 0.0, 4.172], [-9.826, 3.931, 4.172], [-5.896, 0.0, 4.172], [-5.896, 3.931, 4.172], [-1.965, 0.0, 4.172], [-1.965, 3.931, 4.172], [-7.861, 0.0, 5.513], [-7.861, 3.931, 5.513], [-3.93, 0.0, 5.513], [-3.93, 3.931, 5.513], [0.0, 0.0, 5.513], [0.0, 3.931, 5.513], [-7.876, 1.978, 6.956], [-7.829, -1.98, 6.96], [-3.932, 1.98, 6.983], [-3.932, 5.88, 6.965], [-11.778, -1.952, 6.955], [-11.824, 1.952, 6.961], [-9.797, -1.946, 8.349], [-9.857, 1.987, 8.35], [-5.925, 1.954, 8.397], [-1.938, 1.952, 8.395], [-1.991, 5.848, 8.412], [-5.872, 5.846, 8.412], [-5.904, -0.03, 9.692], [-1.956, -0.029, 9.695], [-9.781, 0.025, 9.714], [-9.871, 3.957, 9.719], [-5.837, 3.903, 9.861], [-2.027, 3.903, 9.856], [-3.931, 0.421, 10.937], [-11.731, 0.004, 10.981], [-7.921, 3.935, 10.987], [-0.031, 0.107, 11.063], [-7.829, 0.103, 11.057], [-3.93, 2.858, 11.257], [-11.573, 2.016, 12.601], [-8.072, -1.907, 12.601], [-7.504, 2.017, 12.688], [-0.347, 2.024, 12.693], [-2.205, 4.439, 12.769], [-5.647, 4.447, 12.777], [-3.927, -1.195, 12.81], [-9.07, 3.793, 14.02], [-10.533, -0.144, 13.996], [-6.321, -0.23, 13.951], [-1.53, -0.226, 13.945], [-3.927, 3.136, 14.336], [-6.757, 5.138, 15.145], [-1.083, 5.147, 15.123], [-3.928, 0.642, 14.951], [-8.497, 1.194, 15.284], [-11.134, -2.736, 15.278], [-3.915, 5.915, 15.642], [-6.146, 2.531, 15.787], [-1.69, 2.539, 15.774], [-8.771, -1.468, 16.156], [-10.856, 2.46, 16.142], [-6.259, -0.203, 16.752], [-1.572, -0.195, 16.744], [-8.51, 3.676, 16.971], [-11.127, -0.256, 16.947], [-3.917, 3.698, 17.186], [-8.576, 1.038, 17.96], [-6.264, 5.012, 17.854], [-1.56, 5.018, 17.842], [-11.038, -2.891, 17.953], [-3.911, 1.028, 17.6], [-6.242, 2.348, 18.703], [-3.91, 6.38, 18.509], [-11.014, 2.293, 18.863], [-8.59, -1.643, 18.877], [-1.579, 2.355, 18.698], [-11.029, -0.348, 19.82], [-8.578, 3.579, 19.834], [-3.909, 3.8, 19.773], [-1.598, -0.339, 19.723], [-6.219, -0.342, 19.729], [-8.452, 0.952, 20.795], [-6.268, 4.928, 20.897], [-1.551, 4.935, 20.888], [-11.165, -2.972, 20.789], [-3.91, 1.062, 20.272], [-1.721, 2.143, 21.723], [-10.981, 2.204, 21.673], [-6.09, 2.137, 21.731], [-3.906, 6.582, 21.703], [-8.622, -1.729, 21.682]]}, "structure_relaxed_in_r2scan": {"lattice_angstrom": [[0.0, 7.861, 0.0], [-11.791, -3.931, 0.0], [5.927, 5.422, 39.646]], "species": ["Pt", "Pt", "Pt", "Pt", "Pt", "Sc", "Sc", "Sc", "Sc", "Sc", "Pt", "Pt", "Pt", "Pt", "Pt", "P", "Sc", "Sc", "Sc", "Sc", "Sc", "Sc", "P", "P", "Ga", "P", "P", "P", "Ga", "Ga", "Ga", "Ga", "Ga", "Ga", "As", "As", "As", "As", "As", "As", "Ga", "Ga", "Ga", "Ga", "Ga", "Ga", "P", "P", "P", "P", "P", "P", "Ga", "Ga", "Ga", "Ga", "Ga", "Ga", "As", "As", "As", "As", "As", "As", "Ga", "Ga", "Ga", "Ga", "Ga", "Ga", "P", "P", "P", "P", "P", "P", "Ga", "Ga", "Ga", "Ga", "Ga", "Ga", "As", "As", "As", "As", "As", "As", "Ga", "Ga", "Ga", "Ga", "Ga", "Ga", "P", "P", "P", "P", "P", "P", "Ga", "Ga", "Ga", "Ga", "Ga", "Ga", "As", "As", "As", "As", "As", "As", "Ga", "Ga", "Ga", "Ga", "Ga", "Ga", "P", "P", "P", "P", "P", "P", "Ga", "Ga", "Ga", "Ga", "Ga", "Ga", "As", "As", "As", "As", "Sc", "Sc", "As", "Sc", "Sc", "Sc", "Sc", "As", "Pt", "Pt", "Pt", "Pt", "Pt", "Sc", "Sc", "Sc", "Sc", "Sc", "Pt", "Pt", "Pt", "Pt", "Pt", "Sc", "Sc", "Sc", "Sc", "Sc", "Pt", "Pt", "Pt", "Pt", "Pt", "Sc", "Sc", "Sc", "Sc", "Sc", "Pt", "Pt", "Pt", "Pt", "Pt", "Sc", "Sc", "Sc", "Sc", "Sc"], "cartesian_positions_angstrom": [[-9.836, -1.699, -17.29], [-2.641, 1.911, -16.978], [-5.224, 5.852, -16.996], [-0.505, 5.878, -16.794], [-7.38, 1.958, -16.811], [-4.978, 3.191, -16.13], [-2.898, -0.743, -16.117], [-0.288, 3.218, -16.024], [-7.588, -0.701, -16.034], [-9.832, 3.935, -15.334], [-2.646, 4.486, -15.154], [-5.234, 0.562, -15.163], [-0.784, 0.563, -15.199], [-7.092, 4.502, -15.217], [-9.819, 1.26, -15.19], [-9.831, -1.202, -14.642], [-3.006, 1.835, -14.048], [-4.878, 5.759, -14.063], [-0.458, 5.956, -13.944], [-7.401, 2.039, -13.952], [-11.63, -2.053, -12.998], [-8.029, -2.05, -13.003], [-5.847, -0.02, -12.766], [-2.011, 3.913, -12.762], [-9.829, 0.454, -12.788], [-6.007, 3.884, -12.589], [-1.854, -0.048, -12.598], [-9.83, 3.899, -12.474], [-3.907, -0.049, -11.281], [-3.954, 3.884, -11.28], [-7.825, 0.175, -11.285], [-0.037, 4.099, -11.281], [-7.884, 3.845, -11.02], [-11.771, 3.839, -11.019], [-3.928, 5.858, -9.804], [-3.932, 1.926, -9.804], [-0.015, 2.045, -9.797], [-7.846, -1.88, -9.799], [-7.825, 1.924, -9.624], [-0.036, 5.85, -9.622], [-9.826, -1.936, -8.364], [-1.984, 1.965, -8.344], [-5.878, 5.898, -8.344], [-2.041, 5.889, -8.262], [-5.82, 1.96, -8.263], [-9.825, 1.95, -8.239], [-9.826, -0.02, -6.938], [-9.826, 3.958, -6.973], [-5.885, -0.018, -6.952], [-5.89, 3.945, -6.959], [-1.971, 0.013, -6.958], [-1.976, 3.912, -6.952], [-7.861, 0.0, -5.61], [-7.861, 3.931, -5.61], [-3.93, 0.0, -5.61], [-3.93, 3.931, -5.61], [0.0, 0.0, -5.61], [0.0, 3.931, -5.61], [-7.861, 1.965, -4.171], [-7.861, -1.965, -4.171], [-3.93, 1.965, -4.171], [-3.93, 5.896, -4.171], [-11.791, -1.965, -4.171], [-11.791, 1.965, -4.171], [-9.826, 1.965, -2.731], [-9.826, -1.965, -2.731], [-5.896, 1.965, -2.731], [-5.896, 5.896, -2.731], [-1.965, 1.965, -2.731], [-1.965, 5.896, -2.731], [-9.826, 0.0, -1.39], [-9.826, 3.931, -1.39], [-5.896, 0.0, -1.39], [-5.896, 3.931, -1.39], [-1.965, 0.0, -1.39], [-1.965, 3.931, -1.39], [-7.861, 0.0, -0.048], [-7.861, 3.931, -0.048], [-3.93, 0.0, -0.048], [-3.93, 3.931, -0.048], [0.0, 0.0, -0.048], [0.0, 3.931, -0.048], [-7.861, 1.965, 1.39], [-7.861, -1.965, 1.39], [-3.93, 1.965, 1.39], [-3.93, 5.896, 1.39], [-11.791, -1.965, 1.39], [-11.791, 1.965, 1.39], [-9.826, 1.965, 2.83], [-9.826, -1.965, 2.83], [-5.896, 1.965, 2.83], [-5.896, 5.896, 2.83], [-1.965, 1.965, 2.83], [-1.965, 5.896, 2.83], [-9.826, 0.0, 4.172], [-9.826, 3.931, 4.172], [-5.896, 0.0, 4.172], [-5.896, 3.931, 4.172], [-1.965, 0.0, 4.172], [-1.965, 3.931, 4.172], [-7.861, 0.0, 5.513], [-7.861, 3.931, 5.513], [-3.93, 0.0, 5.513], [-3.93, 3.931, 5.513], [0.0, 0.0, 5.513], [0.0, 3.931, 5.513], [-7.886, 1.974, 6.934], [-7.823, -1.971, 6.946], [-3.93, 1.973, 6.966], [-3.93, 5.892, 6.942], [-11.766, -1.957, 6.935], [-11.828, 1.961, 6.945], [-9.789, -1.929, 8.361], [-9.863, 2.002, 8.361], [-5.938, 1.953, 8.385], [-1.922, 1.952, 8.385], [-1.994, 5.869, 8.414], [-5.866, 5.868, 8.414], [-5.904, -0.014, 9.69], [-1.952, -0.014, 9.691], [-9.793, 0.046, 9.706], [-9.857, 3.976, 9.71], [-5.86, 3.907, 9.773], [-2.001, 3.908, 9.771], [-3.928, 0.51, 10.949], [-11.753, 0.008, 10.99], [-7.898, 3.94, 10.994], [-0.026, 0.094, 11.062], [-7.832, 0.096, 11.055], [-3.932, 3.012, 11.104], [-11.579, 2.026, 12.568], [-8.063, -1.893, 12.563], [-7.452, 2.025, 12.668], [-0.403, 2.029, 12.668], [-2.264, 4.435, 12.818], [-5.592, 4.439, 12.828], [-3.924, -1.152, 12.825], [-9.022, 3.783, 14.041], [-10.578, -0.164, 14.017], [-6.33, -0.259, 13.996], [-1.514, -0.252, 13.986], [-3.923, 3.216, 14.503], [-6.683, 5.11, 15.206], [-1.14, 5.119, 15.179], [-3.924, 0.671, 15.017], [-8.539, 1.164, 15.296], [-11.086, -2.764, 15.28], [-3.915, 5.953, 15.66], [-6.193, 2.484, 15.832], [-1.638, 2.494, 15.807], [-8.726, -1.491, 16.139], [-10.892, 2.445, 16.129], [-6.265, -0.209, 16.807], [-1.554, -0.196, 16.792], [-8.541, 3.686, 16.99], [-11.087, -0.242, 16.96], [-3.917, 3.694, 17.17], [-8.595, 1.024, 17.962], [-6.258, 4.989, 17.905], [-1.57, 4.994, 17.879], [-11.021, -2.899, 17.948], [-3.909, 1.001, 17.666], [-6.272, 2.332, 18.774], [-3.912, 6.333, 18.601], [-11.049, 2.299, 18.906], [-8.561, -1.647, 18.926], [-1.555, 2.336, 18.765], [-11.004, -0.367, 19.826], [-8.611, 3.55, 19.846], [-3.911, 3.752, 19.777], [-1.6, -0.34, 19.755], [-6.221, -0.343, 19.763], [-8.495, 0.896, 20.781], [-6.292, 4.9, 20.828], [-1.528, 4.911, 20.817], [-11.122, -3.011, 20.763], [-3.906, 1.042, 20.332], [-1.7, 2.125, 21.721], [-10.992, 2.18, 21.715], [-6.111, 2.116, 21.733], [-3.911, 6.542, 21.729], [-8.616, -1.755, 21.726]]}}, {"contact_face": "(110)", "contact_strains_percent": [3.6, -2.3], "area_angstrom2": 92.7, "formula": "As30Ga54P31Pt34Sc37", "electron_barrier_eV": 0.93, "hole_barrier_eV": 0.88, "interface_energy_J_per_m2": 0.4, "rough_electron_barriers_at_the_semiconductors_upper_and_lower_faces_from_the_field_in_its_middle_eV": [0.78, 1.08], "k_mesh": [6, 2, 1], "largest_force_eV_per_angstrom": 0.112, "relaxation_settled": true, "thickest_mixed_layer_angstrom": 2.0, "contact_atoms": 71, "contact_atoms_over_3.6_angstrom_from_the_semiconductors": 43, "structure_from_the_learned_potential": {"lattice_angstrom": [[3.93, 3.931, 0.0], [-11.791, 11.792, 0.0], [-3.89, 5.995, 40.357]], "species": ["Sc", "Pt", "Sc", "Pt", "Pt", "Sc", "Sc", "Sc", "Sc", "Pt", "Pt", "Pt", "Pt", "Pt", "Pt", "Sc", "Sc", "Sc", "Pt", "Sc", "Pt", "Sc", "Sc", "P", "P", "P", "P", "P", "P", "Ga", "Ga", "Ga", "Ga", "Ga", "Ga", "As", "As", "As", "As", "As", "As", "Ga", "Ga", "Ga", "Ga", "Ga", "Ga", "P", "P", "P", "P", "P", "P", "Ga", "Ga", "Ga", "Ga", "Ga", "Ga", "As", "As", "As", "As", "As", "As", "Ga", "Ga", "Ga", "Ga", "Ga", "Ga", "P", "P", "P", "P", "P", "P", "Ga", "Ga", "Ga", "Ga", "Ga", "Ga", "As", "As", "As", "As", "As", "As", "Ga", "Ga", "Ga", "Ga", "Ga", "Ga", "P", "P", "P", "P", "P", "P", "Ga", "Ga", "Ga", "Ga", "Ga", "Ga", "As", "As", "As", "As", "As", "As", "Ga", "Ga", "Ga", "Ga", "Ga", "Ga", "P", "P", "P", "P", "P", "P", "Ga", "Ga", "Ga", "Ga", "Ga", "Ga", "As", "As", "As", "As", "As", "As", "Sc", "Sc", "Sc", "Sc", "Sc", "Sc", "Pt", "Pt", "Sc", "Pt", "Pt", "Pt", "P", "Pt", "Pt", "Pt", "Pt", "Pt", "Sc", "Sc", "Pt", "Sc", "Sc", "Sc", "Sc", "Sc", "Pt", "Sc", "Pt", "Sc", "Pt", "Sc", "Pt", "Sc", "Pt", "Sc", "Pt", "Sc", "Pt", "Sc", "Pt", "Sc", "Pt", "Sc", "Pt", "Sc", "Pt", "Sc", "Pt"], "cartesian_positions_angstrom": [[-6.24, 11.248, -16.749], [-4.946, 8.81, -16.663], [2.97, 4.547, -16.505], [-2.488, 2.975, -16.594], [-7.409, 13.891, -16.592], [-9.342, 11.859, -16.39], [-3.782, 5.853, -16.454], [-0.745, 5.09, -16.362], [-2.789, 10.637, -16.414], [-8.118, 9.198, -16.501], [0.864, 2.591, -16.36], [-1.852, 7.832, -16.16], [-4.736, 10.927, -14.639], [1.189, 4.956, -14.608], [-11.07, 11.993, -14.249], [-3.906, 8.253, -14.224], [0.086, 7.423, -14.17], [-6.268, 13.303, -14.185], [-5.461, 5.837, -14.064], [-9.286, 14.192, -14.111], [-2.306, 5.939, -14.042], [-0.664, 2.628, -13.82], [-6.965, 9.52, -13.922], [-8.601, 11.648, -13.59], [-1.956, 7.862, -12.497], [-5.765, 7.614, -12.496], [1.432, 4.012, -12.475], [-5.443, 11.619, -12.468], [-2.131, 4.256, -12.375], [3.792, 3.972, -11.761], [-7.593, 11.77, -11.37], [-3.88, 7.845, -11.065], [-0.097, 7.887, -11.013], [-7.605, 7.749, -11.006], [-0.281, 4.024, -10.934], [-7.846, 13.834, -10.046], [-0.066, 1.843, -9.899], [-7.801, 9.86, -9.804], [-3.942, 5.913, -9.61], [-3.888, 9.77, -9.592], [-0.037, 5.95, -9.565], [-9.814, 13.73, -8.484], [-5.927, 13.798, -8.437], [-1.915, 1.891, -8.287], [-5.915, 9.877, -8.264], [-5.883, 5.904, -8.184], [-1.992, 5.889, -8.182], [-5.903, 11.861, -6.989], [-9.824, 11.805, -7.038], [-1.966, 7.861, -6.89], [-5.904, 7.9, -6.927], [1.969, 3.85, -6.996], [-1.952, 3.878, -6.942], [-7.861, 7.862, -5.61], [-7.861, 11.792, -5.61], [-3.93, 3.931, -5.61], [-3.93, 7.862, -5.61], [0.0, 0.0, -5.61], [0.0, 3.931, -5.61], [-7.861, 9.827, -4.171], [-7.861, 13.758, -4.171], [-3.93, 5.896, -4.171], [-3.93, 9.827, -4.171], [0.0, 1.965, -4.171], [0.0, 5.896, -4.171], [-5.896, 13.758, -2.731], [-9.826, 13.758, -2.731], [-1.965, 9.827, -2.731], [-5.896, 9.827, -2.731], [1.965, 5.896, -2.731], [-1.965, 5.896, -2.731], [-5.896, 11.792, -1.39], [-9.826, 11.792, -1.39], [-1.965, 7.862, -1.39], [-5.896, 7.862, -1.39], [1.965, 3.931, -1.39], [-1.965, 3.931, -1.39], [-7.861, 7.862, -0.048], [-7.861, 11.792, -0.048], [-3.93, 3.931, -0.048], [-3.93, 7.862, -0.048], [0.0, 0.0, -0.048], [0.0, 3.931, -0.048], [-7.861, 9.827, 1.39], [-7.861, 13.758, 1.39], [-3.93, 5.896, 1.39], [-3.93, 9.827, 1.39], [0.0, 1.965, 1.39], [0.0, 5.896, 1.39], [-5.896, 13.758, 2.83], [-9.826, 13.758, 2.83], [-1.965, 9.827, 2.83], [-5.896, 9.827, 2.83], [1.965, 5.896, 2.83], [-1.965, 5.896, 2.83], [-5.896, 11.792, 4.172], [-9.826, 11.792, 4.172], [-1.965, 7.862, 4.172], [-5.896, 7.862, 4.172], [1.965, 3.931, 4.172], [-1.965, 3.931, 4.172], [-7.861, 7.862, 5.513], [-7.861, 11.792, 5.513], [-3.93, 3.931, 5.513], [-3.93, 7.862, 5.513], [0.0, 0.0, 5.513], [0.0, 3.931, 5.513], [-7.874, 9.832, 6.987], [-7.83, 13.75, 6.975], [-3.961, 5.912, 6.951], [-3.968, 9.828, 6.969], [0.044, 1.953, 6.954], [-0.0, 5.892, 6.93], [1.983, 5.819, 8.321], [-1.975, 5.936, 8.332], [-5.933, 5.917, 8.373], [-9.78, 13.725, 8.411], [-5.924, 9.866, 8.43], [-9.82, 9.844, 8.458], [-1.943, 3.911, 9.546], [-5.974, 7.858, 9.759], [2.004, 3.898, 9.733], [-1.947, 7.894, 9.731], [-5.897, 11.809, 9.85], [-9.81, 11.805, 9.851], [-0.044, 3.92, 10.915], [-3.766, 3.866, 10.955], [-3.992, 7.816, 10.983], [-0.014, 0.082, 11.181], [-3.943, 11.752, 11.218], [-7.85, 11.838, 11.228], [-0.066, 5.812, 12.37], [-3.783, 5.907, 12.516], [-0.333, 2.147, 12.553], [-4.077, 9.651, 12.64], [-7.778, 13.88, 12.74], [-7.813, 9.82, 12.784], [-1.714, 7.949, 13.127], [1.646, 5.226, 14.385], [-1.865, 5.099, 14.392], [-10.791, 12.551, 14.429], [-4.136, 11.683, 14.502], [-7.586, 11.856, 14.544], [-9.746, 10.034, 14.592], [-5.908, 9.456, 14.602], [-4.778, 6.894, 14.86], [-3.086, 9.256, 14.99], [-0.19, 3.15, 14.957], [-8.843, 14.534, 14.937], [-0.03, 7.184, 15.079], [-5.832, 11.66, 16.683], [-0.186, 5.401, 16.77], [-9.257, 12.179, 16.768], [-0.56, 0.985, 16.92], [-3.319, 6.245, 17.098], [-1.448, 8.304, 16.881], [-7.874, 9.782, 16.907], [-6.723, 7.318, 17.012], [-2.168, 3.517, 17.019], [-7.222, 14.131, 17.018], [-4.632, 9.098, 17.175], [1.355, 3.072, 17.087], [1.611, 5.355, 19.294], [-0.44, 3.363, 19.161], [-10.676, 12.673, 19.203], [-8.636, 14.705, 19.392], [-1.539, 6.045, 19.184], [-3.626, 4.221, 19.381], [-4.398, 11.3, 19.284], [-6.488, 9.375, 19.319], [-5.055, 6.667, 19.239], [-2.902, 8.456, 19.378], [-7.491, 12.01, 19.336], [-9.469, 10.115, 19.26], [1.337, 3.162, 21.49], [-0.52, 1.163, 21.474], [-7.046, 14.341, 21.69], [-9.096, 12.55, 21.531], [-1.807, 3.876, 21.514], [-0.036, 6.056, 21.518], [-4.721, 8.821, 21.535], [-6.84, 6.922, 21.578], [-1.346, 8.444, 21.639], [-3.146, 6.368, 21.601], [-8.094, 9.491, 21.692], [-6.052, 11.274, 21.629]]}, "structure_relaxed_in_r2scan": {"lattice_angstrom": [[3.93, 3.931, 0.0], [-11.791, 11.792, 0.0], [-3.971, 6.126, 40.342]], "species": ["Sc", "Pt", "Sc", "Pt", "Pt", "Sc", "Sc", "Sc", "Sc", "Pt", "Pt", "Pt", "Pt", "Pt", "Pt", "Sc", "Sc", "Sc", "Pt", "Sc", "Pt", "Sc", "Sc", "P", "P", "P", "P", "P", "P", "Ga", "Ga", "Ga", "Ga", "Ga", "Ga", "As", "As", "As", "As", "As", "As", "Ga", "Ga", "Ga", "Ga", "Ga", "Ga", "P", "P", "P", "P", "P", "P", "Ga", "Ga", "Ga", "Ga", "Ga", "Ga", "As", "As", "As", "As", "As", "As", "Ga", "Ga", "Ga", "Ga", "Ga", "Ga", "P", "P", "P", "P", "P", "P", "Ga", "Ga", "Ga", "Ga", "Ga", "Ga", "As", "As", "As", "As", "As", "As", "Ga", "Ga", "Ga", "Ga", "Ga", "Ga", "P", "P", "P", "P", "P", "P", "Ga", "Ga", "Ga", "Ga", "Ga", "Ga", "As", "As", "As", "As", "As", "As", "Ga", "Ga", "Ga", "Ga", "Ga", "Ga", "P", "P", "P", "P", "P", "P", "Ga", "Ga", "Ga", "Ga", "Ga", "Ga", "As", "As", "As", "As", "As", "As", "Sc", "Sc", "Sc", "Sc", "Sc", "Sc", "Pt", "Pt", "Sc", "Pt", "Pt", "Pt", "P", "Pt", "Pt", "Pt", "Pt", "Pt", "Sc", "Sc", "Pt", "Sc", "Sc", "Sc", "Sc", "Sc", "Pt", "Sc", "Pt", "Sc", "Pt", "Sc", "Pt", "Sc", "Pt", "Sc", "Pt", "Sc", "Pt", "Sc", "Pt", "Sc", "Pt", "Sc", "Pt", "Sc", "Pt", "Sc", "Pt"], "cartesian_positions_angstrom": [[-6.182, 11.238, -16.642], [-4.91, 8.836, -16.573], [3.022, 4.513, -16.514], [-2.353, 3.092, -16.545], [-7.449, 13.829, -16.605], [-9.363, 11.816, -16.447], [-3.65, 5.781, -16.375], [-0.527, 5.107, -16.381], [-2.718, 10.626, -16.369], [-8.112, 9.268, -16.508], [1.02, 2.554, -16.418], [-1.812, 7.846, -16.214], [-4.656, 10.938, -14.562], [1.364, 5.082, -14.548], [-11.08, 12.02, -14.202], [-3.858, 8.214, -14.206], [0.089, 7.439, -14.145], [-6.194, 13.359, -14.21], [-5.424, 5.866, -14.051], [-9.236, 14.157, -14.118], [-2.168, 5.915, -14.026], [-0.554, 2.795, -13.897], [-6.883, 9.568, -13.91], [-8.594, 11.647, -13.551], [-1.944, 7.851, -12.438], [-5.762, 7.656, -12.481], [1.45, 3.939, -12.477], [-5.495, 11.694, -12.43], [-2.127, 4.236, -12.358], [3.806, 3.988, -11.745], [-7.623, 11.765, -11.337], [-3.876, 7.836, -11.055], [-0.095, 7.906, -10.993], [-7.618, 7.791, -11.011], [-0.269, 3.995, -10.941], [-7.855, 13.838, -10.004], [-0.059, 1.838, -9.864], [-7.814, 9.867, -9.761], [-3.945, 5.919, -9.587], [-3.898, 9.786, -9.613], [-0.014, 5.942, -9.587], [-9.804, 13.729, -8.456], [-5.939, 13.787, -8.411], [-1.911, 1.902, -8.274], [-5.913, 9.877, -8.256], [-5.901, 5.901, -8.183], [-1.97, 5.89, -8.191], [-5.9, 11.852, -6.966], [-9.828, 11.796, -7.014], [-1.966, 7.858, -6.89], [-5.902, 7.897, -6.921], [1.963, 3.864, -6.981], [-1.955, 3.889, -6.932], [-7.861, 7.862, -5.61], [-7.861, 11.792, -5.61], [-3.93, 3.931, -5.61], [-3.93, 7.862, -5.61], [0.0, 0.0, -5.61], [0.0, 3.931, -5.61], [-7.861, 9.827, -4.171], [-7.861, 13.758, -4.171], [-3.93, 5.896, -4.171], [-3.93, 9.827, -4.171], [0.0, 1.965, -4.171], [0.0, 5.896, -4.171], [-5.896, 13.758, -2.731], [-9.826, 13.758, -2.731], [-1.965, 9.827, -2.731], [-5.896, 9.827, -2.731], [1.965, 5.896, -2.731], [-1.965, 5.896, -2.731], [-5.896, 11.792, -1.39], [-9.826, 11.792, -1.39], [-1.965, 7.862, -1.39], [-5.896, 7.862, -1.39], [1.965, 3.931, -1.39], [-1.965, 3.931, -1.39], [-7.861, 7.862, -0.048], [-7.861, 11.792, -0.048], [-3.93, 3.931, -0.048], [-3.93, 7.862, -0.048], [0.0, 0.0, -0.048], [0.0, 3.931, -0.048], [-7.861, 9.827, 1.39], [-7.861, 13.758, 1.39], [-3.93, 5.896, 1.39], [-3.93, 9.827, 1.39], [0.0, 1.965, 1.39], [0.0, 5.896, 1.39], [-5.896, 13.758, 2.83], [-9.826, 13.758, 2.83], [-1.965, 9.827, 2.83], [-5.896, 9.827, 2.83], [1.965, 5.896, 2.83], [-1.965, 5.896, 2.83], [-5.896, 11.792, 4.172], [-9.826, 11.792, 4.172], [-1.965, 7.862, 4.172], [-5.896, 7.862, 4.172], [1.965, 3.931, 4.172], [-1.965, 3.931, 4.172], [-7.861, 7.862, 5.513], [-7.861, 11.792, 5.513], [-3.93, 3.931, 5.513], [-3.93, 7.862, 5.513], [0.0, 0.0, 5.513], [0.0, 3.931, 5.513], [-7.873, 9.829, 6.971], [-7.841, 13.753, 6.962], [-3.948, 5.909, 6.95], [-3.955, 9.827, 6.958], [0.026, 1.956, 6.941], [-0.001, 5.897, 6.929], [1.974, 5.845, 8.335], [-1.965, 5.936, 8.355], [-5.919, 5.9, 8.381], [-9.805, 13.74, 8.395], [-5.914, 9.848, 8.415], [-9.825, 9.837, 8.44], [-1.924, 3.923, 9.588], [-5.945, 7.854, 9.733], [1.975, 3.912, 9.715], [-1.938, 7.889, 9.756], [-5.906, 11.798, 9.789], [-9.816, 11.808, 9.79], [-0.03, 3.921, 10.981], [-3.76, 3.919, 10.984], [-3.986, 7.835, 11.015], [-0.019, 0.04, 11.106], [-3.947, 11.754, 11.145], [-7.859, 11.823, 11.166], [-0.054, 5.861, 12.414], [-3.76, 5.929, 12.562], [-0.338, 2.052, 12.5], [-4.046, 9.72, 12.593], [-7.868, 13.845, 12.664], [-7.886, 9.808, 12.656], [-1.699, 7.996, 13.181], [1.692, 5.329, 14.382], [-1.812, 5.129, 14.44], [-10.752, 12.54, 14.399], [-4.086, 11.743, 14.533], [-7.649, 11.774, 14.513], [-9.838, 9.963, 14.442], [-5.942, 9.563, 14.421], [-4.769, 6.734, 15.028], [-3.224, 9.181, 14.95], [-0.046, 3.229, 14.889], [-8.824, 14.499, 14.894], [0.04, 7.441, 15.225], [-5.936, 11.718, 16.591], [-0.179, 5.501, 16.9], [-9.138, 12.235, 16.862], [-0.414, 0.947, 16.801], [-3.286, 5.545, 16.891], [-1.866, 8.001, 16.902], [-7.926, 9.732, 16.982], [-6.793, 7.244, 17.016], [-1.862, 3.297, 16.996], [-7.146, 14.166, 16.985], [-4.865, 9.216, 17.067], [1.408, 3.092, 17.075], [1.62, 5.318, 19.294], [-0.345, 3.406, 19.296], [-10.802, 12.594, 19.242], [-8.771, 14.53, 19.394], [-1.78, 5.942, 19.201], [-3.657, 3.819, 19.211], [-4.414, 11.287, 19.31], [-6.402, 9.228, 19.418], [-4.96, 6.616, 19.039], [-3.121, 8.726, 19.324], [-7.566, 11.898, 19.264], [-9.571, 9.963, 19.415], [1.303, 3.133, 21.57], [-0.637, 1.213, 21.495], [-7.236, 14.251, 21.712], [-9.152, 12.236, 21.597], [-2.014, 3.82, 21.506], [-0.088, 5.75, 21.491], [-4.693, 8.925, 21.575], [-6.683, 6.943, 21.59], [-1.329, 8.384, 21.472], [-3.297, 6.455, 21.53], [-8.048, 9.575, 21.706], [-6.042, 11.446, 21.636]]}}, {"contact_face": "(110)", "contact_strains_percent": [5.3, -3.8], "area_angstrom2": 77.2, "formula": "As25Ga45P26Pt28Sc30", "electron_barrier_eV": 0.95, "hole_barrier_eV": 0.85, "interface_energy_J_per_m2": 0.37, "rough_electron_barriers_at_the_semiconductors_upper_and_lower_faces_from_the_field_in_its_middle_eV": [0.75, 1.16], "k_mesh": [6, 2, 1], "largest_force_eV_per_angstrom": 0.111, "relaxation_settled": true, "thickest_mixed_layer_angstrom": 1.6, "contact_atoms": 58, "contact_atoms_over_3.6_angstrom_from_the_semiconductors": 33, "structure_from_the_learned_potential": {"lattice_angstrom": [[3.93, 3.931, 0.0], [-11.791, 7.861, 0.0], [-7.279, 1.902, 40.357]], "species": ["Pt", "Pt", "Sc", "Pt", "Pt", "Sc", "Sc", "Sc", "Pt", "Sc", "P", "P", "Pt", "P", "Sc", "Sc", "Sc", "Sc", "Pt", "Pt", "P", "P", "P", "Ga", "Ga", "Ga", "Ga", "Ga", "As", "As", "As", "As", "As", "Ga", "Ga", "Ga", "Ga", "Ga", "P", "P", "P", "P", "P", "Ga", "Ga", "Ga", "Ga", "Ga", "As", "As", "As", "As", "As", "Ga", "Ga", "Ga", "Ga", "Ga", "P", "P", "P", "P", "P", "Ga", "Ga", "Ga", "Ga", "Ga", "As", "As", "As", "As", "As", "Ga", "Ga", "Ga", "Ga", "Ga", "P", "P", "P", "P", "P", "Ga", "Ga", "Ga", "Ga", "Ga", "As", "As", "As", "As", "As", "Ga", "Ga", "Ga", "Ga", "Ga", "P", "P", "P", "P", "P", "Ga", "Ga", "Ga", "Ga", "Ga", "As", "As", "As", "As", "As", "Sc", "Sc", "Sc", "Sc", "Sc", "Sc", "Pt", "Pt", "Pt", "Pt", "Pt", "Sc", "Pt", "Pt", "Pt", "Sc", "Sc", "Pt", "Pt", "Sc", "Sc", "Sc", "Pt", "Sc", "Pt", "Sc", "Pt", "Sc", "Pt", "Sc", "Pt", "Sc", "Pt", "Sc", "Pt", "Sc", "Pt", "Sc", "Pt", "Sc", "Pt"], "cartesian_positions_angstrom": [[-4.843, 5.374, -16.572], [-0.356, 6.098, -16.438], [-8.548, 9.521, -16.547], [-5.529, 8.32, -16.476], [0.072, 2.974, -16.272], [-7.488, 6.371, -16.11], [-2.847, 7.25, -16.232], [-2.368, 4.156, -16.02], [-10.818, 7.963, -16.166], [2.136, 4.886, -15.978], [-8.414, 11.068, -14.458], [-9.005, 7.806, -14.572], [-3.874, 8.303, -14.151], [-1.426, 2.81, -13.859], [-6.381, 9.474, -14.113], [-5.094, 5.406, -13.862], [1.055, 1.991, -13.792], [-0.106, 6.018, -13.743], [-2.526, 4.762, -13.148], [2.082, 4.479, -12.993], [-2.364, 7.122, -12.716], [-5.841, 7.5, -12.492], [-9.708, 7.7, -12.482], [-3.939, 3.971, -11.255], [0.407, 4.012, -11.29], [3.719, 3.945, -11.236], [-3.99, 7.738, -11.036], [-7.765, 7.793, -11.165], [0.036, 2.034, -9.841], [-0.055, 5.903, -9.813], [-7.829, 9.828, -9.79], [-7.836, 5.846, -9.711], [-3.998, 5.794, -9.619], [-1.962, 2.009, -8.38], [1.978, 1.984, -8.338], [-5.893, 9.839, -8.31], [-1.974, 5.862, -8.287], [-5.936, 5.868, -8.212], [-9.825, 7.878, -6.972], [-5.902, 3.891, -6.93], [-5.906, 7.874, -6.947], [1.974, 3.962, -7.001], [-1.955, 3.912, -6.954], [-7.861, 7.862, -5.61], [-3.93, 3.931, -5.61], [-3.93, 7.862, -5.61], [0.0, 0.0, -5.61], [0.0, 3.931, -5.61], [-7.861, 9.827, -4.171], [-3.93, 5.896, -4.171], [-7.861, 5.896, -4.171], [0.0, 1.965, -4.171], [0.0, 5.896, -4.171], [-9.826, 9.827, -2.731], [-5.896, 5.896, -2.731], [-5.896, 9.827, -2.731], [-1.965, 1.965, -2.731], [-1.965, 5.896, -2.731], [-9.826, 7.862, -1.39], [-5.896, 3.931, -1.39], [-5.896, 7.862, -1.39], [1.965, 3.931, -1.39], [-1.965, 3.931, -1.39], [-7.861, 7.862, -0.048], [-3.93, 3.931, -0.048], [-3.93, 7.862, -0.048], [0.0, 0.0, -0.048], [0.0, 3.931, -0.048], [-7.861, 9.827, 1.39], [-3.93, 5.896, 1.39], [-7.861, 5.896, 1.39], [0.0, 1.965, 1.39], [0.0, 5.896, 1.39], [-9.826, 9.827, 2.83], [-5.896, 5.896, 2.83], [-5.896, 9.827, 2.83], [-1.965, 1.965, 2.83], [-1.965, 5.896, 2.83], [-9.826, 7.862, 4.172], [-5.896, 3.931, 4.172], [-5.896, 7.862, 4.172], [1.965, 3.931, 4.172], [-1.965, 3.931, 4.172], [-7.861, 7.862, 5.513], [-3.93, 3.931, 5.513], [-3.93, 7.862, 5.513], [0.0, 0.0, 5.513], [0.0, 3.931, 5.513], [-7.871, 9.835, 6.966], [-3.953, 5.891, 6.96], [-7.896, 5.892, 6.964], [0.048, 1.961, 6.951], [0.021, 5.898, 6.95], [-1.963, 5.887, 8.34], [-1.913, 1.918, 8.351], [-5.936, 5.892, 8.383], [-5.929, 9.899, 8.422], [-9.808, 9.802, 8.447], [-1.837, 3.916, 9.658], [-6.048, 7.874, 9.688], [-2.031, 7.818, 9.728], [2.033, 3.94, 9.754], [-9.846, 7.883, 9.86], [-3.832, 3.885, 10.828], [-4.193, 7.893, 11.02], [0.129, 3.944, 11.103], [3.902, 3.946, 11.256], [-7.881, 7.928, 11.26], [-3.947, 5.786, 12.398], [0.077, 5.99, 12.612], [-7.804, 5.826, 12.633], [0.018, 2.08, 12.681], [-7.788, 9.891, 12.779], [-2.019, 7.77, 12.766], [-1.916, 4.145, 13.48], [-9.816, 9.345, 14.517], [-5.725, 9.807, 14.575], [1.08, 4.93, 15.062], [-4.726, 6.327, 14.966], [-1.291, 6.333, 15.003], [-7.119, 4.723, 15.016], [-0.535, 2.566, 15.142], [-8.139, 11.45, 15.181], [-7.415, 7.672, 15.094], [-1.73, 4.19, 16.953], [-9.781, 7.61, 16.986], [1.54, 2.871, 17.118], [-5.232, 8.292, 17.05], [-2.448, 7.238, 17.222], [-7.766, 9.54, 17.043], [0.218, 6.212, 17.426], [-4.399, 5.238, 17.461], [-7.172, 6.321, 17.241], [-0.649, 1.126, 17.441], [0.66, 4.385, 19.383], [-7.916, 11.05, 19.378], [-4.051, 3.658, 19.852], [-1.572, 2.823, 19.466], [-4.753, 6.879, 19.53], [-2.138, 5.717, 19.559], [-5.448, 9.93, 19.413], [-6.652, 4.854, 19.584], [-9.99, 9.198, 19.391], [-7.41, 7.952, 19.456], [-1.464, 4.259, 21.958], [1.372, 2.848, 21.765], [-2.578, 7.326, 21.902], [0.816, 5.783, 21.853], [-7.184, 6.424, 21.806], [-4.518, 5.484, 21.963], [-7.833, 9.582, 21.703], [-5.273, 8.465, 21.871], [-0.63, 1.016, 21.469], [-9.8, 7.592, 21.725]]}, "structure_relaxed_in_r2scan": {"lattice_angstrom": [[3.93, 3.931, 0.0], [-11.791, 7.861, 0.0], [-7.017, 1.937, 40.36]], "species": ["Pt", "Pt", "Sc", "Pt", "Pt", "Sc", "Sc", "Sc", "Pt", "Sc", "P", "P", "Pt", "P", "Sc", "Sc", "Sc", "Sc", "Pt", "Pt", "P", "P", "P", "Ga", "Ga", "Ga", "Ga", "Ga", "As", "As", "As", "As", "As", "Ga", "Ga", "Ga", "Ga", "Ga", "P", "P", "P", "P", "P", "Ga", "Ga", "Ga", "Ga", "Ga", "As", "As", "As", "As", "As", "Ga", "Ga", "Ga", "Ga", "Ga", "P", "P", "P", "P", "P", "Ga", "Ga", "Ga", "Ga", "Ga", "As", "As", "As", "As", "As", "Ga", "Ga", "Ga", "Ga", "Ga", "P", "P", "P", "P", "P", "Ga", "Ga", "Ga", "Ga", "Ga", "As", "As", "As", "As", "As", "Ga", "Ga", "Ga", "Ga", "Ga", "P", "P", "P", "P", "P", "Ga", "Ga", "Ga", "Ga", "Ga", "As", "As", "As", "As", "As", "Sc", "Sc", "Sc", "Sc", "Sc", "Sc", "Pt", "Pt", "Pt", "Pt", "Pt", "Sc", "Pt", "Pt", "Pt", "Sc", "Sc", "Pt", "Pt", "Sc", "Sc", "Sc", "Pt", "Sc", "Pt", "Sc", "Pt", "Sc", "Pt", "Sc", "Pt", "Sc", "Pt", "Sc", "Pt", "Sc", "Pt", "Sc", "Pt", "Sc", "Pt"], "cartesian_positions_angstrom": [[-5.054, 5.454, -16.563], [-0.576, 6.15, -16.433], [-8.652, 9.652, -16.669], [-5.77, 8.417, -16.427], [-0.161, 2.981, -16.254], [-7.664, 6.423, -16.083], [-3.06, 7.304, -16.241], [-2.6, 4.196, -16.044], [-10.412, 7.559, -16.239], [1.933, 4.847, -16.034], [-8.332, 11.213, -14.62], [-8.874, 7.955, -14.362], [-4.027, 8.309, -14.134], [-1.452, 2.829, -13.97], [-6.506, 9.488, -13.964], [-5.261, 5.329, -13.834], [1.046, 1.969, -13.933], [-0.198, 6.008, -13.752], [-2.657, 4.696, -13.221], [2.098, 4.508, -13.066], [-2.458, 7.033, -12.787], [-5.902, 7.46, -12.426], [-9.755, 7.645, -12.375], [-3.965, 3.988, -11.255], [0.535, 4.019, -11.272], [3.738, 4.019, -11.269], [-3.999, 7.727, -11.063], [-7.807, 7.787, -11.068], [0.058, 2.064, -9.816], [-0.017, 5.92, -9.814], [-7.828, 9.872, -9.785], [-7.837, 5.81, -9.674], [-3.969, 5.805, -9.602], [-1.941, 2.028, -8.366], [1.996, 1.988, -8.323], [-5.903, 9.828, -8.294], [-1.94, 5.867, -8.286], [-5.916, 5.864, -8.202], [-9.822, 7.877, -6.964], [-5.895, 3.89, -6.919], [-5.909, 7.866, -6.932], [1.976, 3.97, -6.988], [-1.956, 3.925, -6.941], [-7.861, 7.862, -5.61], [-3.93, 3.931, -5.61], [-3.93, 7.862, -5.61], [0.0, 0.0, -5.61], [0.0, 3.931, -5.61], [-7.861, 9.827, -4.171], [-3.93, 5.896, -4.171], [-7.861, 5.896, -4.171], [0.0, 1.965, -4.171], [0.0, 5.896, -4.171], [-9.826, 9.827, -2.731], [-5.896, 5.896, -2.731], [-5.896, 9.827, -2.731], [-1.965, 1.965, -2.731], [-1.965, 5.896, -2.731], [-9.826, 7.862, -1.39], [-5.896, 3.931, -1.39], [-5.896, 7.862, -1.39], [1.965, 3.931, -1.39], [-1.965, 3.931, -1.39], [-7.861, 7.862, -0.048], [-3.93, 3.931, -0.048], [-3.93, 7.862, -0.048], [0.0, 0.0, -0.048], [0.0, 3.931, -0.048], [-7.861, 9.827, 1.39], [-3.93, 5.896, 1.39], [-7.861, 5.896, 1.39], [0.0, 1.965, 1.39], [0.0, 5.896, 1.39], [-9.826, 9.827, 2.83], [-5.896, 5.896, 2.83], [-5.896, 9.827, 2.83], [-1.965, 1.965, 2.83], [-1.965, 5.896, 2.83], [-9.826, 7.862, 4.172], [-5.896, 3.931, 4.172], [-5.896, 7.862, 4.172], [1.965, 3.931, 4.172], [-1.965, 3.931, 4.172], [-7.861, 7.862, 5.513], [-3.93, 3.931, 5.513], [-3.93, 7.862, 5.513], [0.0, 0.0, 5.513], [0.0, 3.931, 5.513], [-7.858, 9.835, 6.964], [-3.942, 5.892, 6.953], [-7.882, 5.897, 6.963], [0.065, 1.963, 6.944], [0.034, 5.901, 6.949], [-1.954, 5.888, 8.344], [-1.892, 1.936, 8.349], [-5.916, 5.9, 8.39], [-5.91, 9.906, 8.427], [-9.792, 9.808, 8.453], [-1.813, 3.92, 9.663], [-6.016, 7.888, 9.696], [-2.008, 7.825, 9.719], [2.063, 3.957, 9.739], [-9.822, 7.889, 9.858], [-3.822, 3.875, 10.798], [-4.153, 7.9, 11.028], [0.168, 3.966, 11.091], [3.926, 3.954, 11.253], [-7.85, 7.93, 11.256], [-3.938, 5.762, 12.373], [0.1, 5.987, 12.623], [-7.756, 5.871, 12.684], [0.083, 2.104, 12.637], [-7.762, 9.899, 12.773], [-1.999, 7.767, 12.75], [-1.933, 4.088, 13.394], [-9.798, 9.364, 14.499], [-5.684, 9.784, 14.59], [1.04, 4.932, 15.131], [-4.724, 6.347, 14.949], [-1.424, 6.234, 14.997], [-7.038, 4.659, 15.038], [-0.568, 2.576, 15.11], [-8.134, 11.465, 15.163], [-7.382, 7.683, 15.065], [-1.835, 4.155, 16.906], [-9.726, 7.614, 16.958], [1.607, 2.857, 17.088], [-5.206, 8.271, 17.112], [-2.56, 7.156, 17.264], [-7.737, 9.572, 17.035], [0.088, 6.239, 17.4], [-4.541, 5.198, 17.414], [-7.193, 6.318, 17.227], [-0.624, 1.173, 17.408], [0.647, 4.359, 19.259], [-8.015, 11.103, 19.4], [-4.231, 3.558, 19.896], [-1.682, 2.809, 19.354], [-4.909, 6.767, 19.548], [-2.326, 5.652, 19.576], [-5.54, 9.927, 19.403], [-6.91, 4.767, 19.584], [-10.032, 9.202, 19.377], [-7.521, 7.976, 19.434], [-1.324, 4.177, 21.766], [1.386, 2.92, 21.752], [-2.769, 7.049, 22.04], [0.857, 5.831, 21.832], [-7.375, 6.432, 21.805], [-5.011, 5.357, 21.907], [-7.844, 9.637, 21.727], [-5.338, 8.409, 21.832], [-0.623, 1.073, 21.473], [-9.835, 7.668, 21.701]]}}, {"contact_face": "(110)", "contact_strains_percent": [3.6, -2.3], "area_angstrom2": 92.7, "formula": "As30Ga54P30Pt35Sc40", "electron_barrier_eV": 0.65, "hole_barrier_eV": 1.16, "interface_energy_J_per_m2": 0.53, "k_mesh": [4, 2, 1], "largest_force_eV_per_angstrom": 0.114, "relaxation_settled": true, "thickest_mixed_layer_angstrom": 2.7, "contact_atoms": 75, "contact_atoms_over_3.6_angstrom_from_the_semiconductors": 44, "structure_from_the_learned_potential": {"lattice_angstrom": [[0.0, 7.861, 0.0], [-11.791, 0.0, 0.0], [4.134, 3.729, 40.954]], "species": ["Sc", "Sc", "Sc", "Sc", "Sc", "Pt", "Sc", "Pt", "Pt", "Pt", "Pt", "Pt", "Pt", "Pt", "Pt", "Pt", "Pt", "Sc", "Sc", "P", "Sc", "Sc", "Sc", "Sc", "P", "P", "P", "P", "P", "Sc", "Ga", "Sc", "Ga", "Ga", "Ga", "Ga", "Ga", "As", "As", "As", "As", "As", "As", "Ga", "Ga", "Ga", "Ga", "Ga", "Ga", "P", "P", "P", "P", "P", "P", "Ga", "Ga", "Ga", "Ga", "Ga", "Ga", "As", "As", "As", "As", "As", "As", "Ga", "Ga", "Ga", "Ga", "Ga", "Ga", "P", "P", "P", "P", "P", "P", "Ga", "Ga", "Ga", "Ga", "Ga", "Ga", "As", "As", "As", "As", "As", "As", "Ga", "Ga", "Ga", "Ga", "Ga", "Ga", "P", "P", "P", "P", "P", "P", "Ga", "Ga", "Ga", "Ga", "Ga", "Ga", "As", "As", "As", "As", "As", "As", "Ga", "Ga", "Ga", "Ga", "Ga", "Ga", "P", "P", "P", "P", "P", "P", "Ga", "Ga", "Ga", "Ga", "Ga", "Ga", "As", "As", "As", "As", "Sc", "Sc", "As", "As", "Sc", "Sc", "Sc", "Sc", "Sc", "Pt", "Sc", "Pt", "Pt", "Pt", "Pt", "Pt", "Pt", "Pt", "Pt", "Pt", "Pt", "Pt", "Sc", "Sc", "Sc", "Sc", "Sc", "Sc", "Sc", "Pt", "Sc", "Pt", "Sc", "Pt", "Sc", "Pt", "Sc", "Pt", "Sc", "Pt", "Sc", "Pt", "Sc", "Pt", "Sc", "Pt", "Sc", "Pt", "Sc", "Pt", "Sc", "Pt"], "cartesian_positions_angstrom": [[-2.313, 5.755, -16.923], [-8.225, 5.71, -16.853], [-0.225, 0.553, -16.87], [-6.096, 0.559, -16.744], [-10.146, 3.071, -16.858], [-3.012, 0.601, -16.863], [-4.247, 3.129, -16.732], [-11.186, 5.713, -16.721], [-7.262, 3.126, -16.716], [-1.225, 3.12, -16.732], [-8.901, 0.496, -16.725], [-5.167, 5.754, -16.636], [-7.184, 6.976, -14.764], [-1.161, 6.997, -14.811], [-11.085, 1.822, -14.716], [-3.312, 4.713, -14.702], [-9.054, 4.198, -14.639], [-10.101, 6.998, -14.45], [-8.067, 1.663, -14.372], [-5.144, 1.919, -14.376], [-0.33, 4.434, -14.394], [-6.192, 4.395, -14.366], [-2.25, 1.907, -14.378], [-4.201, 7.253, -14.368], [-10.234, 5.08, -12.717], [-1.986, 7.815, -12.71], [-2.265, 3.876, -12.651], [-6.147, 6.914, -12.521], [-9.886, 0.884, -12.507], [-5.836, 1.868, -11.838], [-6.458, 4.634, -11.607], [-8.925, 3.249, -11.664], [-0.284, 4.243, -11.332], [-0.093, 0.231, -11.301], [-3.862, 7.519, -11.266], [-8.106, 7.717, -11.186], [-4.018, 3.946, -11.109], [-11.803, 2.195, -9.873], [-3.91, 1.796, -9.816], [-0.048, 6.112, -9.799], [-7.953, 5.663, -9.83], [-7.708, 1.872, -9.74], [-3.904, 5.812, -9.586], [-1.903, 2.042, -8.329], [-9.816, 1.962, -8.363], [-9.894, 5.843, -8.324], [-5.99, 5.856, -8.313], [-1.913, 5.987, -8.239], [-5.82, 1.892, -8.223], [-9.824, 7.848, -7.016], [-9.833, 3.9, -6.976], [-5.902, 7.795, -6.938], [-5.893, 3.901, -6.965], [-1.956, 7.95, -6.956], [-1.965, 3.978, -6.967], [-7.861, 7.862, -5.61], [-7.861, 3.931, -5.61], [-3.93, 7.862, -5.61], [-3.93, 3.931, -5.61], [0.0, 0.0, -5.61], [0.0, 3.931, -5.61], [-7.861, 1.965, -4.171], [-7.861, 5.896, -4.171], [-3.93, 1.965, -4.171], [-3.93, 5.896, -4.171], [-11.791, 1.965, -4.171], [-11.791, 5.896, -4.171], [-9.826, 1.965, -2.731], [-9.826, 5.896, -2.731], [-5.896, 1.965, -2.731], [-5.896, 5.896, -2.731], [-1.965, 1.965, -2.731], [-1.965, 5.896, -2.731], [-9.826, 7.862, -1.39], [-9.826, 3.931, -1.39], [-5.896, 7.862, -1.39], [-5.896, 3.931, -1.39], [-1.965, 7.862, -1.39], [-1.965, 3.931, -1.39], [-7.861, 7.862, -0.048], [-7.861, 3.931, -0.048], [-3.93, 7.862, -0.048], [-3.93, 3.931, -0.048], [0.0, 0.0, -0.048], [0.0, 3.931, -0.048], [-7.861, 1.965, 1.39], [-7.861, 5.896, 1.39], [-3.93, 1.965, 1.39], [-3.93, 5.896, 1.39], [-11.791, 1.965, 1.39], [-11.791, 5.896, 1.39], [-9.826, 1.965, 2.83], [-9.826, 5.896, 2.83], [-5.896, 1.965, 2.83], [-5.896, 5.896, 2.83], [-1.965, 1.965, 2.83], [-1.965, 5.896, 2.83], [-9.826, 7.862, 4.172], [-9.826, 3.931, 4.172], [-5.896, 7.862, 4.172], [-5.896, 3.931, 4.172], [-1.965, 7.862, 4.172], [-1.965, 3.931, 4.172], [-7.861, 7.862, 5.513], [-7.861, 3.931, 5.513], [-3.93, 7.862, 5.513], [-3.93, 3.931, 5.513], [0.0, 0.0, 5.513], [0.0, 3.931, 5.513], [-7.868, 1.976, 6.967], [-7.872, 5.882, 6.952], [-3.949, 1.966, 6.979], [-3.942, 5.895, 6.975], [-11.778, 1.956, 6.963], [-11.761, 5.907, 6.941], [-1.929, 5.922, 8.338], [-1.96, 1.925, 8.369], [-5.933, 5.876, 8.391], [-9.816, 5.894, 8.399], [-5.923, 2.005, 8.416], [-9.82, 1.967, 8.408], [-1.816, 3.936, 9.623], [-6.044, -0.003, 9.704], [-9.902, 3.934, 9.77], [-9.74, 7.855, 9.763], [-1.944, 7.832, 9.75], [-5.927, 3.959, 9.834], [-3.697, 4.014, 10.892], [-4.087, 7.786, 10.886], [-11.63, 7.767, 11.086], [-8.082, 4.056, 11.193], [-0.035, 3.849, 11.209], [-7.864, 0.076, 11.265], [-3.858, 1.965, 12.275], [-3.936, 5.901, 12.595], [-0.067, 5.822, 12.629], [-11.739, 1.842, 12.675], [-5.731, 3.8, 12.74], [-2.032, 0.023, 12.782], [-7.904, 2.078, 12.768], [-7.868, 5.998, 12.79], [-2.075, 4.416, 14.555], [-5.853, 6.762, 14.614], [-9.885, 1.647, 14.653], [-8.088, 4.262, 14.91], [-3.983, 1.714, 14.922], [-1.098, 1.652, 15.024], [-11.743, 6.85, 15.07], [-6.762, 1.621, 15.02], [-8.918, 6.913, 15.124], [-2.92, 7.01, 15.185], [-11.003, 4.159, 15.283], [-5.103, 4.195, 15.276], [-2.904, 3.016, 17.111], [-5.014, 0.282, 17.046], [-1.197, 5.487, 17.111], [-6.975, 5.538, 17.129], [-8.866, 2.903, 17.13], [-10.588, 0.378, 17.185], [-7.838, 0.332, 17.167], [-0.101, 2.854, 17.317], [-4.047, 5.576, 17.312], [-9.956, 5.534, 17.312], [-2.063, 0.384, 17.303], [-6.025, 2.896, 17.34], [-10.017, 1.708, 19.589], [-11.232, 4.317, 19.61], [-4.125, 1.753, 19.563], [-5.372, 4.324, 19.625], [-0.151, 6.997, 19.433], [-1.34, 1.776, 19.678], [-8.104, 4.348, 19.482], [-8.839, 7.045, 19.466], [-6.013, 6.997, 19.452], [-7.144, 1.756, 19.668], [-2.196, 4.361, 19.527], [-2.96, 7.042, 19.624], [-8.075, 0.416, 21.877], [-8.914, 3.108, 21.789], [-2.205, 0.417, 21.948], [-3.008, 3.111, 21.925], [-10.038, 5.734, 21.779], [-11.31, 0.366, 21.796], [-6.031, 3.054, 21.935], [-7.194, 5.704, 21.712], [-4.126, 5.646, 21.815], [-5.314, 0.391, 21.778], [-0.158, 3.046, 21.925], [-1.245, 5.676, 21.879]]}, "structure_relaxed_in_r2scan": {"lattice_angstrom": [[0.0, 7.861, 0.0], [-11.791, 0.0, 0.0], [4.151, 3.781, 40.976]], "species": ["Sc", "Sc", "Sc", "Sc", "Sc", "Pt", "Sc", "Pt", "Pt", "Pt", "Pt", "Pt", "Pt", "Pt", "Pt", "Pt", "Pt", "Sc", "Sc", "P", "Sc", "Sc", "Sc", "Sc", "P", "P", "P", "P", "P", "Sc", "Ga", "Sc", "Ga", "Ga", "Ga", "Ga", "Ga", "As", "As", "As", "As", "As", "As", "Ga", "Ga", "Ga", "Ga", "Ga", "Ga", "P", "P", "P", "P", "P", "P", "Ga", "Ga", "Ga", "Ga", "Ga", "Ga", "As", "As", "As", "As", "As", "As", "Ga", "Ga", "Ga", "Ga", "Ga", "Ga", "P", "P", "P", "P", "P", "P", "Ga", "Ga", "Ga", "Ga", "Ga", "Ga", "As", "As", "As", "As", "As", "As", "Ga", "Ga", "Ga", "Ga", "Ga", "Ga", "P", "P", "P", "P", "P", "P", "Ga", "Ga", "Ga", "Ga", "Ga", "Ga", "As", "As", "As", "As", "As", "As", "Ga", "Ga", "Ga", "Ga", "Ga", "Ga", "P", "P", "P", "P", "P", "P", "Ga", "Ga", "Ga", "Ga", "Ga", "Ga", "As", "As", "As", "As", "Sc", "Sc", "As", "As", "Sc", "Sc", "Sc", "Sc", "Sc", "Pt", "Sc", "Pt", "Pt", "Pt", "Pt", "Pt", "Pt", "Pt", "Pt", "Pt", "Pt", "Pt", "Sc", "Sc", "Sc", "Sc", "Sc", "Sc", "Sc", "Pt", "Sc", "Pt", "Sc", "Pt", "Sc", "Pt", "Sc", "Pt", "Sc", "Pt", "Sc", "Pt", "Sc", "Pt", "Sc", "Pt", "Sc", "Pt", "Sc", "Pt", "Sc", "Pt"], "cartesian_positions_angstrom": [[-2.346, 5.776, -16.867], [-8.268, 5.747, -16.856], [-0.301, 0.562, -16.875], [-6.19, 0.567, -16.796], [-10.197, 3.129, -16.88], [-3.128, 0.584, -16.831], [-4.251, 3.146, -16.753], [-11.244, 5.752, -16.767], [-7.387, 3.145, -16.786], [-1.347, 3.17, -16.778], [-9.028, 0.506, -16.778], [-5.184, 5.809, -16.675], [-7.256, 7.002, -14.733], [-1.17, 7.001, -14.752], [-11.17, 1.89, -14.792], [-3.437, 4.726, -14.649], [-9.092, 4.222, -14.637], [-10.183, 7.051, -14.44], [-8.174, 1.69, -14.431], [-5.144, 1.973, -14.435], [-0.392, 4.47, -14.416], [-6.283, 4.399, -14.465], [-2.234, 1.909, -14.385], [-4.244, 7.276, -14.388], [-10.272, 5.07, -12.733], [-2.004, 7.847, -12.683], [-2.291, 3.87, -12.66], [-6.103, 6.927, -12.519], [-9.748, 0.806, -12.399], [-5.882, 1.828, -11.963], [-6.409, 4.642, -11.658], [-8.857, 3.257, -11.726], [-0.287, 4.219, -11.359], [-0.037, 0.206, -11.326], [-3.871, 7.545, -11.254], [-8.04, 7.685, -11.078], [-4.014, 3.92, -11.09], [-11.8, 2.182, -9.876], [-3.91, 1.798, -9.796], [-0.051, 6.086, -9.799], [-7.945, 5.607, -9.799], [-7.707, 1.888, -9.719], [-3.905, 5.816, -9.59], [-1.899, 2.03, -8.333], [-9.823, 1.968, -8.374], [-9.898, 5.847, -8.32], [-5.989, 5.86, -8.308], [-1.913, 5.973, -8.24], [-5.816, 1.912, -8.234], [-9.827, 7.853, -7.002], [-9.834, 3.903, -6.963], [-5.897, 7.808, -6.936], [-5.888, 3.907, -6.946], [-1.954, 7.937, -6.943], [-1.962, 3.967, -6.952], [-7.861, 7.862, -5.61], [-7.861, 3.931, -5.61], [-3.93, 7.862, -5.61], [-3.93, 3.931, -5.61], [0.0, 0.0, -5.61], [0.0, 3.931, -5.61], [-7.861, 1.965, -4.171], [-7.861, 5.896, -4.171], [-3.93, 1.965, -4.171], [-3.93, 5.896, -4.171], [-11.791, 1.965, -4.171], [-11.791, 5.896, -4.171], [-9.826, 1.965, -2.731], [-9.826, 5.896, -2.731], [-5.896, 1.965, -2.731], [-5.896, 5.896, -2.731], [-1.965, 1.965, -2.731], [-1.965, 5.896, -2.731], [-9.826, 7.862, -1.39], [-9.826, 3.931, -1.39], [-5.896, 7.862, -1.39], [-5.896, 3.931, -1.39], [-1.965, 7.862, -1.39], [-1.965, 3.931, -1.39], [-7.861, 7.862, -0.048], [-7.861, 3.931, -0.048], [-3.93, 7.862, -0.048], [-3.93, 3.931, -0.048], [0.0, 0.0, -0.048], [0.0, 3.931, -0.048], [-7.861, 1.965, 1.39], [-7.861, 5.896, 1.39], [-3.93, 1.965, 1.39], [-3.93, 5.896, 1.39], [-11.791, 1.965, 1.39], [-11.791, 5.896, 1.39], [-9.826, 1.965, 2.83], [-9.826, 5.896, 2.83], [-5.896, 1.965, 2.83], [-5.896, 5.896, 2.83], [-1.965, 1.965, 2.83], [-1.965, 5.896, 2.83], [-9.826, 7.862, 4.172], [-9.826, 3.931, 4.172], [-5.896, 7.862, 4.172], [-5.896, 3.931, 4.172], [-1.965, 7.862, 4.172], [-1.965, 3.931, 4.172], [-7.861, 7.862, 5.513], [-7.861, 3.931, 5.513], [-3.93, 7.862, 5.513], [-3.93, 3.931, 5.513], [0.0, 0.0, 5.513], [0.0, 3.931, 5.513], [-7.88, 1.973, 6.954], [-7.885, 5.882, 6.942], [-3.949, 1.964, 6.967], [-3.944, 5.895, 6.967], [-11.78, 1.955, 6.957], [-11.765, 5.905, 6.94], [-1.935, 5.911, 8.357], [-1.963, 1.919, 8.383], [-5.944, 5.87, 8.39], [-9.824, 5.888, 8.424], [-5.931, 1.994, 8.409], [-9.826, 1.963, 8.429], [-1.84, 3.925, 9.636], [-6.045, -0.008, 9.69], [-9.923, 3.928, 9.786], [-9.746, 7.852, 9.778], [-1.948, 7.828, 9.747], [-5.939, 3.944, 9.791], [-3.752, 3.989, 10.876], [-4.092, 7.77, 10.879], [-11.65, 7.754, 11.1], [-8.062, 4.051, 11.172], [-0.067, 3.853, 11.246], [-7.851, 0.068, 11.284], [-3.901, 1.936, 12.284], [-3.953, 5.874, 12.592], [-0.054, 5.826, 12.663], [-11.748, 1.84, 12.678], [-5.748, 3.814, 12.768], [-2.075, -0.016, 12.811], [-7.936, 2.081, 12.773], [-7.846, 5.978, 12.784], [-2.096, 4.477, 14.631], [-5.848, 6.813, 14.644], [-9.897, 1.679, 14.678], [-8.065, 4.301, 14.959], [-3.976, 1.738, 14.957], [-1.088, 1.718, 15.001], [-11.778, 6.898, 15.09], [-6.73, 1.625, 14.999], [-8.996, 6.939, 15.077], [-3.024, 7.012, 15.22], [-10.947, 4.237, 15.236], [-4.938, 4.282, 15.239], [-2.861, 3.078, 17.136], [-5.072, 0.344, 17.148], [-1.186, 5.578, 17.188], [-6.932, 5.598, 17.141], [-8.883, 2.951, 17.162], [-10.623, 0.426, 17.179], [-7.885, 0.363, 17.133], [-0.081, 2.924, 17.283], [-4.025, 5.623, 17.4], [-9.926, 5.59, 17.291], [-2.038, 0.432, 17.295], [-6.006, 2.977, 17.286], [-9.992, 1.714, 19.571], [-11.04, 4.336, 19.571], [-4.07, 1.775, 19.508], [-5.306, 4.338, 19.634], [-0.117, 7.01, 19.458], [-1.267, 1.768, 19.687], [-8.045, 4.344, 19.496], [-8.894, 7.007, 19.509], [-6.03, 6.998, 19.499], [-7.076, 1.728, 19.592], [-2.085, 4.365, 19.572], [-2.93, 7.012, 19.61], [-8.039, 0.437, 21.868], [-8.974, 3.072, 21.792], [-2.154, 0.435, 21.949], [-3.054, 3.113, 21.895], [-9.992, 5.719, 21.812], [-11.137, 0.41, 21.8], [-6.044, 3.038, 21.903], [-7.12, 5.693, 21.762], [-4.1, 5.662, 21.825], [-5.143, 0.428, 21.759], [-0.153, 3.068, 21.92], [-1.11, 5.722, 21.887]]}}], "notes_on_the_results": {"notes": ["in cells 1, 2, 3 and 4 the two interfaces together are rich in the semiconductor's anions, as the search could choose among a face's endings and add atoms; a real contact with fewer to draw on could have another barrier", "in all of its cells the two crystals have mixed, so the interface isn't abrupt: the barrier there is that of the mixed layer found, and not of the contact's own crystal and face, and the interface energy includes the heat of that reaction, as far as this thin cell and short search let it go", "the search could add or remove atoms at the chemical potentials given, as if from a reservoir, and the interface energy includes what that gained; had the two crystals been their only source, with pure elements left over or the alloy's proportions shifted, the same cells would give 1.14 J/m², or less if those elements reacted in turn", "along (001) this ordered alloy is a stack of pure planes, and the search tried only three of each face's four endings, so which parent compound's layer meets the contact, and a surplus of up to a plane, may come from that limit or from only a slight preference"]}, "run_times": ["structure search with the learned potential PET-MAD, 6 runs (154 to 222 atoms): 602 to 894 s each on 16 vCPUs (AMD EPYC, Intel Xeon).", "r²SCAN relaxation in our DFT code, 4 runs (154 to 189 atoms): 186 to 1,138 s each on 16 vCPUs (AMD EPYC, Intel Xeon).", "r²SCAN single point in our DFT code (182 atoms): 218 s on 60 vCPUs (AMD EPYC).", "r²SCAN single point in our DFT code, 2 runs (186 to 189 atoms): 103 to 187 s each on 60 vCPUs (AMD EPYC, Intel Xeon).", "r²SCAN single point in our DFT code (154 atoms): 352 s on 16 vCPUs (AMD EPYC)."]}